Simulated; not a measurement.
{"title": "Selective deposition: a molecule's loss from a full layer of EtOH [ethanol] on hydroxylated monoclinic ZrO₂(-111), with 4.5 bridging OH per nm², by H₂O [water]", "notation": "A star marks what is bound to the surface. Where an atom or a bond is called the face's, it may be the layer's.", "scope": "Only a few sorts of loss were searched, and “the by-product” is whatever leaves the layer. No other isomer of what leaves was searched.", "series": [{"series": "Selective deposition: a molecule's loss from a layer of EtOH [ethanol] on each surface, by H₂O [water]", "what_changes": "the surface"}, {"series": "Selective deposition: a molecule's loss from a layer of each inhibitor on hydroxylated monoclinic ZrO₂(-111), with 4.5 bridging OH per nm², by H₂O [water]", "what_changes": "the inhibitor"}, {"series": "Selective deposition: a molecule's loss from a layer of EtOH [ethanol] on hydroxylated monoclinic ZrO₂(-111), with 4.5 bridging OH per nm², by each co-reactant", "what_changes": "the co-reactant"}], "method": {"slab": "The slab was cut from the bulk crystal, with 3 trilayers, of which the lowest is held. Water was split on it, at places that were sought with the learned potential PET-MAD and ranked in r²SCAN+rVV10. Its back has the same ending, which is held too. It carries a layer of C₂H₅O from EtOH, held by O–Zr bonds, in place of some of the face's OH (EtOH + OH* → C₂H₅O* + H₂O), with 6 in the cell, or 4.5 per nm². Learned potentials proposed that packing, and it's full by our own criterion. For each sort of loss up to three molecules were tried, from the half that the potential finds better held (or the nearest pairs, for a disulfide), and the easiest is given. A weaker one may go sooner, and the last ones later. For this record DFT relaxed all but the 45 held atoms of the slab's 162 (Zr₃₆C₁₂H₃₆O₇₈), in a periodic cell of 11.97 by 12.18 Å at 114° (1.33 nm²) that is 30 Å high.", "dft": "Plane-wave PAW DFT, with a cutoff of 540 eV (around which the plane waves fade out), the Γ point alone, Gaussian smearing of 0.01 eV and a dipole correction. Each gas is one molecule in a box, at the same cutoff. Structures were converged on r²SCAN+rVV10's own forces, to 0.03 eV/Å unless a doubt says otherwise, by our optimiser, in which a learned potential only chooses the next point. Each energy is then a single point with a search for lower electronic states, magnetic ones included. The values in HSE06-D3(BJ), optB88-vdW, rev-vdW-DF2 and ωB97M-V are such single points on r²SCAN+rVV10's structures, and not those methods' own minima or saddles.", "search_for_poses": "The bound state is the lowest unreacted one that the searches for reactions met, so only places near the reacting sites were tried.", "search_for_reactions": "The sorts of reaction were chosen by rule, from the molecule's groups and the face's sites. Each was searched with the potential PET-MAD (PET-MAD-S 1.6, learned from r²SCAN without spin), with D3(BJ) added, from many docked starts at a few sites of each kind, by climbing from half-made bonds and by driving them. DFT followed the likeliest paths of the likeliest sorts, going by their tops and by how firmly their products are held. A product is its own path's, and a lower one may lie at another site. A saddle has a negative curvature in DFT, and was followed down on both sides. No barrier was searched for between the gas, the bound state and a path's own start. A lower path, or another reaction altogether, may exist.", "warnings": "The optimiser's points go through the program's interface for dynamics, which can warn of a trajectory's energy whenever the search jumps to an unrelated structure. A real change of electronic state at a given structure shows against its single point, and is then listed as a doubt.", "states": "All of these are r²SCAN+rVV10's, unless a key names another method. An atom's number is its place in the cell, and a bonded neighbour is any atom within about 1.3 times the sum of the covalent radii, which at a saddle can be a mere contact. Energies count from the surface before the step, with any arriving gas far away. An imaginary wavenumber is from DFT's curvature along a direction that the optimiser's model gave, so its size is a lower limit. A slab's gap and edges are those of the whole thin slab at its k-points, surface states and underside included, so they aren't the material's own. Where a molecule has no bound empty level, its LUMO is a state of its box. The dipole is the whole cell's, and is positive where its positive end is on top. Lists of vibrations hold the other atoms still, and so can give a smaller imaginary one. Positions are those of the molecule and the atoms that hold it, with the vacuum along +z."}, "known_errors": ["This method's transition states missed our check against measurements: r²SCAN+rVV10 put 18 of 19, mostly of small molecules on silicon and metals, lower against the gas than experiments do, and was off by 0.38 eV on average (76% of their mean size, or 3.7 decades in a rate at 250 °C), and rev-vdW-DF2 by 0.30 eV (59%). A second check judged r²SCAN+rVV10's mean errors by pass marks that we fixed beforehand. Its measurements are mostly of small molecules, and its desorptions mostly of weakly bound ones, near 200 K. The 55 free-energy barriers to desorption from metals were 22% off, mostly too high, which passes, but is no better than guessing one value for all (rev-vdW-DF2 was 30% off, mostly too low, and misses). Without Au and Ag r²SCAN+rVV10's error is 32%, which would miss. The 31 on bare oxides and graphite were 18% off, which passes (rev-vdW-DF2 was 29% off, and misses). The 20 prefactors of desorption were 1.5 decades off, mostly too high, which only just passes, but is no better than guessing one value for all. The 16 free-energy barriers to a first reaction on metals were 26% off, mostly too low, which misses (rev-vdW-DF2 was 26% off, mostly too low, and misses). The 14 free-energy barriers to a layer's decomposition on metals were 51% off, mostly too high, which misses, and is no better than guessing one value for all (rev-vdW-DF2 was 50% off, and misses). The worst was four times too high, in a perfect layer that left its fragments no free site, and 3 more layers gave no value. The 10 chances that a precursor reacts at a collision were 4.2 decades off, too high in 8, which misses, and is no better than guessing one value for all (rev-vdW-DF2 was 4.0 decades off, too high in 8, and misses). About half of those references are our estimates from the dose that saturates a face, whereas the calculation is for its best site. The 12 chances that H₂ or CH₄ reacts at a collision with a metal were 1.6 decades off, too high in 12, which passes (rev-vdW-DF2 was 1.0 decades off, too high in 10, and passes). The 43 full layers' densities were 27% off, which misses. On metals the outcome was right for 42 of 43 molecules that react on heating, and 18 of 27 that leave whole, which misses. Another 5 of its slowest cases hadn't ended. No rate was checked for a precursor of Mo, Ru or Hf, on a native oxide, or for any precursor on a layer.", "Outside the rates, energies are electronic ones, extrapolated to no smearing, with no zero-point, thermal or entropy terms and no spin–orbit coupling. They hold for this slab and coverage, and the slab's size wasn't varied for this case.", "The layer is one small, perfect patch, and its neighbours' rearranging adds noise to every energy. A molecule beside a gap, a step or an earlier loss may go much sooner. One that has made further bonds to the face or to its neighbours, which this layer leaves out, may go much later.", "These are calculated steps on ideal slabs, and no forecast of whether or where a film grows, even where the methods agree. A rule that we built on such steps called 22 of 50 published cases of selective deposition rightly (44%), where always saying “no selectivity” gets 25."], "binding": {"value": {"quantity": "adsorption energy, which is negative where it binds. With its sign turned it's the barrier to desorption, if none lies in the way of adsorption", "eV": {"r²SCAN+rVV10": -1.28, "HSE06-D3(BJ)": -1.18, "optB88-vdW": -1.14, "rev-vdW-DF2": -1.1, "ωB97M-V": -1.23}, "agreement": "The slab's 5 methods with dispersion agree on the sign, and span 0.18 eV, or 14% of r²SCAN+rVV10's value."}, "held_by": "1 bond between its O and the face's Zr and 1 hydrogen bond between its H and the face's O", "shortest_distances_Å": {"its O to the face's Zr": 2.28, "its H to the face's O": 1.5}, "its_most_stretched_bond": "O–H, by 8%", "states": {"the surface alone": {"bonded_neighbours_Å": {"Zr104": "O83 1.98, O106 2.14, O87 2.15, O113 2.18, O157 2.19, O109 2.23", "O133": "C132 1.40, Zr99 2.02"}, "bader_charges_e": {"Zr104": 2.67, "O133": -1.22}, "gap_eV": {"r²SCAN+rVV10": 4.04, "HSE06-D3(BJ)": 5.16}, "band_edges_from_the_vacuum_eV": {"r²SCAN+rVV10": {"highest_filled": -5.67, "lowest_empty": -1.63}, "HSE06-D3(BJ)": {"highest_filled": -6.4, "lowest_empty": -1.24}}, "dipole_e_Å": 0.35}, "the free molecule": {"bonded_neighbours_Å": {"O163": "H164 0.96, H165 0.96", "H165": "O163 0.96"}, "bader_charges_e": {"O163": -1.13, "H165": 0.57}, "homo_lumo_gap_eV": {"r²SCAN+rVV10": 7.22, "HSE06-D3(BJ)": 7.97}}, "the bound molecule": {"bonded_neighbours_Å": {"Zr104": "O83 2.05, O109 2.16, O87 2.17, O113 2.17, O106 2.24, O157 2.24, O163 2.28", "O133": "C132 1.41, Zr99 2.11", "O163": "H164 0.97, H165 1.04, Zr104 2.28", "H165": "O163 1.04"}, "bader_charges_e": {"Zr104": 2.7, "O133": -1.23, "O163": -1.23, "H165": 0.65, "sum over the atoms from the gas": 0.0}, "gap_eV": {"r²SCAN+rVV10": 4.05, "HSE06-D3(BJ)": 5.18}, "dipole_e_Å": 0.36}}, "vibrations": {"method": "r²SCAN+rVV10, harmonic, with imaginary wavenumbers written as negative", "moving_atoms": "H2O2", "zero_point_energy_less_the_reactants_eV": 0.1, "wavenumbers_per_cm": [3768, 2405, 1637, 1200, 794, 704, 535, 504, 353, 313, 249, 169]}, "positions_Å": "O83 6.14 6.56 13.19; O87 3.34 7.37 13.49; Zr99 2.10 5.79 14.34; Zr104 5.10 7.36 14.76; O106 4.15 5.33 14.92; O109 6.50 9.00 14.79; O113 4.00 9.20 15.12; C132 1.08 6.88 17.14; O133 2.16 6.40 16.37; O157 6.88 6.40 15.73; O163 4.51 7.10 16.95; H164 4.95 6.27 17.18; H165 3.51 6.83 16.83"}, "reactions": [{"sort": "the group's replacement by the co-reactant", "equation": "C₂H₅O* + H₂O → EtOH + OH*", "reacting_bonds": {"where_the_path's_search_began": "at a Zr atom bonded to six O, for the first molecule that was tried", "bonds_to_form": ["H164–O125", "O163–Zr103"], "bonds_to_break": ["O163–H164"], "bonds_free_to_break_or_stay": ["O125–Zr91", "O125–Zr103"]}, "outcome": "One saddle was found on the path.", "doubts": ["Some of these results are doubtful; see the notes after them."], "values": [{"quantity": "barrier, from the bound molecule to the highest saddle", "eV": {"r²SCAN+rVV10": 0.9, "HSE06-D3(BJ)": 0.84, "optB88-vdW": 0.86, "rev-vdW-DF2": 0.83, "ωB97M-V": 1.0}, "agreement": "The slab's 5 methods with dispersion span 0.17 eV, or 19% of r²SCAN+rVV10's value."}, {"quantity": "energy of the highest saddle, from the reactants apart", "eV": {"r²SCAN+rVV10": -0.38, "HSE06-D3(BJ)": -0.34, "optB88-vdW": -0.28, "rev-vdW-DF2": -0.27, "ωB97M-V": -0.23}, "agreement": "The slab's 5 methods with dispersion agree on the sign, and span 0.15 eV, or 39% of r²SCAN+rVV10's value."}, {"quantity": "reaction energy with all the products on the surface, from the reactants apart", "eV": {"r²SCAN+rVV10": -0.39, "HSE06-D3(BJ)": -0.39, "optB88-vdW": -0.31, "rev-vdW-DF2": -0.29, "ωB97M-V": -0.27}, "agreement": "The slab's 5 methods with dispersion agree on the sign, and span 0.12 eV, or 31% of r²SCAN+rVV10's value."}, {"quantity": "reaction energy with the by-product in the gas, from the reactants apart", "eV": {"r²SCAN+rVV10": 0.3, "HSE06-D3(BJ)": 0.35, "optB88-vdW": 0.37, "rev-vdW-DF2": 0.26, "ωB97M-V": 0.37}, "agreement": "The slab's 5 methods with dispersion agree on the sign, and span 0.11 eV, or 37% of r²SCAN+rVV10's value."}, {"quantity": "desorption energy of the by-product, which includes the surface's relaxation afterwards, with no barrier searched for", "eV": {"r²SCAN+rVV10": 0.69, "HSE06-D3(BJ)": 0.74, "optB88-vdW": 0.67, "rev-vdW-DF2": 0.55, "ωB97M-V": 0.65}, "agreement": "The slab's 5 methods with dispersion agree on the sign, and span 0.19 eV, or 28% of r²SCAN+rVV10's value."}], "states": [{"state": "the path's start", "is": "a minimum", "energy_eV": -1.12, "lengths_Å": {"H164–O125": 2.5, "O163–Zr103": 2.27, "O163–H164": 0.96, "O125–Zr91": 2.17, "O125–Zr103": 2.26}}, {"state": "the saddle", "is": "a saddle", "energy_eV": -0.38, "lengths_Å": {"H164–O125": 1.15, "O163–Zr103": 2.11, "O163–H164": 1.27, "O125–Zr91": 2.25, "O125–Zr103": 2.85}, "angles_deg": {"O163–H164–O125": 159, "Zr91–O125–H164": 133, "Zr103–O125–H164": 55, "H164–O163–Zr103": 86, "O125–Zr103–O163": 55}, "imaginary_wavenumber_per_cm": 369, "bonded_neighbours_Å": {"Zr91": "8 O at 2.04 to 2.69", "Zr103": "O82 2.05, O86 2.08, O111 2.09, O163 2.11, O114 2.17, O107 2.27", "O125": "H164 1.15, C124 1.45, Zr91 2.25", "O163": "H165 0.97, Zr103 2.11", "H164": "O125 1.15"}, "bader_charges_e": {"Zr91": 2.68, "Zr103": 2.67, "O125": -1.23, "O163": -1.25, "H164": 0.63}, "gap_eV": {"r²SCAN+rVV10": 3.92, "HSE06-D3(BJ)": 5.05}, "dipole_e_Å": 0.25}, {"state": "the path's end", "is": "a minimum", "energy_eV": -0.39, "lengths_Å": {"H164–O125": 1.05, "O163–Zr103": 2.06, "O163–H164": 1.43, "O125–Zr91": 2.28, "O125–Zr103": 3.0}, "bonded_neighbours_Å": {"Zr91": "8 O at 2.04 to 2.71", "Zr103": "O82 2.06, O163 2.06, O86 2.08, O111 2.09, O114 2.16, O107 2.27", "O125": "H164 1.05, C124 1.45, Zr91 2.28", "O163": "H165 0.97, Zr103 2.06", "H164": "O125 1.05"}, "bader_charges_e": {"Zr91": 2.68, "Zr103": 2.66, "O125": -1.24, "O163": -1.25, "H164": 0.64}, "gap_eV": {"r²SCAN+rVV10": 3.91, "HSE06-D3(BJ)": 5.05}, "dipole_e_Å": 0.27}, {"state": "the surface after the step", "is": "a minimum", "lengths_Å": {"O163–Zr103": 2.18}, "bonded_neighbours_Å": {"Zr91": "8 O at 2.06 to 2.48", "Zr103": "O82 1.97, O111 2.10, O86 2.12, O163 2.18, O107 2.20, O114 2.23", "O163": "H165 0.96, Zr103 2.18, Zr91 2.19"}, "bader_charges_e": {"Zr91": 2.68, "Zr103": 2.67, "O163": -1.27}, "gap_eV": {"r²SCAN+rVV10": 4.08, "HSE06-D3(BJ)": 5.19}, "band_edges_from_the_vacuum_eV": {"r²SCAN+rVV10": {"highest_filled": -5.84, "lowest_empty": -1.76}, "HSE06-D3(BJ)": {"highest_filled": -6.57, "lowest_empty": -1.38}}, "dipole_e_Å": 0.26, "other_bonds_since_the_reactants": "Zr91–O163 formed, and Zr105–O141 parted"}, {"state": "the leaving gas", "is": "a molecule of C₂H₆O", "lengths_Å": {"H164–O125": 0.96}, "bonded_neighbours_Å": {"O125": "H164 0.96, C124 1.43", "H164": "O125 0.96"}, "bader_charges_e": {"O125": -1.11, "H164": 0.56}, "homo_lumo_gap_eV": {"r²SCAN+rVV10": 6.35, "HSE06-D3(BJ)": 6.97}}], "vibrations_at_its_top": {"method": "r²SCAN+rVV10, harmonic, with imaginary wavenumbers written as negative", "moving_atoms": "C2H7O3", "zero_point_energy_less_the_reactants_eV": 0.02, "wavenumbers_per_cm": [3630, 3126, 3095, 3088, 3026, 3012, 1606, 1518, 1496, 1475, 1438, 1406, 1389, 1319, 1166, 1106, 1035, 875, 854, 840, 818, 809, 637, 583, 461, 445, 345, 283, 255, 245, 197, 190, 122, 114, 80, -308]}, "positions_Å": {"the saddle": "O82 -0.12 2.82 13.28; O86 -3.00 3.67 13.46; Zr91 1.59 1.72 14.11; Zr103 -1.32 3.68 14.69; O107 -2.15 1.58 14.84; O111 0.11 5.21 14.71; O114 -2.38 5.52 15.11; C123 1.22 3.14 18.45; C124 1.76 3.14 17.04; O125 0.87 2.50 16.09; H126 0.98 2.12 18.78; H127 0.33 3.75 18.55; H128 1.99 3.53 19.12; H129 1.95 4.17 16.72; H130 2.70 2.59 16.99; O163 -1.28 3.27 16.76; H164 -0.18 2.69 16.53; H165 -2.07 2.72 16.92", "the surface after the step": "O82 -0.12 2.97 13.15; O86 -2.97 3.67 13.46; Zr91 1.56 1.74 14.12; Zr103 -1.21 3.63 14.65; O107 -2.11 1.64 14.92; O111 0.11 5.27 14.72; O114 -2.34 5.49 15.15; O163 0.39 2.63 15.74; H165 0.15 1.91 16.33"}, "notes_on_the_results": {"doubts": ["By the surface after the step, Zr105–O141 parted too. The energies include that.", "Another proposed path, which might be lower, came to nothing in DFT. The path has a hump, at which no saddle was found."]}}], "rates": {"about": "Rates are by transition-state theory, from each named method's energies on r²SCAN+rVV10's structures, with a value for each temperature. The spread is the range of the methods' logarithms. rev-vdW-DF2 and optB88-vdW are close kin, so their agreement shows little. Gases are ideal, with their translation, rigid rotation, symmetry number and spin. Calculated vibrations are r²SCAN+rVV10's harmonic ones, of the whole molecule and of the surface's light atoms that it engages. A small imaginary one counts as real, and any under 50 cm⁻¹ is raised to that. Every site is taken to cover 0.2 nm², to match the calculated one, to ignore its neighbours and to trap each molecule that strikes it while it's empty. Desorption follows from that by detailed balance. “At once” marks a constant over kT/h, about 10¹³ s⁻¹, where this theory fails and no spread is given. A reaction's rate is how fast an unreacted site is converted for good, if that were its only reaction. A layer's group that leaves as a molecule counts as lost only once it's in the gas. The rate includes the wait for a molecule, so it can't exceed the collisions, and methods that all reach that limit may still differ on the barrier. Tunnelling, other conformers and a weakly bound molecule's free gliding are left out, so the spread isn't the whole error. These are single steps on an ideal face, and not rates of growth.", "celsius": [150, 250, 350, 450], "gas_pressure_Pa": 10, "log10_collisions_with_a_site_per_second": [4.8, 4.7, 4.7, 4.7], "the_whole_molecule": {"vibrations": "calculated", "entropy_of_adsorption_J_per_mol_K_at_250_C_and_1_bar": -161, "desorption": {"log10_prefactor_per_second_at_250_C": 16.9, "arrhenius_activation_energy_eV_at_250_C": {"r²SCAN+rVV10": 1.2, "rev-vdW-DF2": 1.02, "optB88-vdW": 1.06, "HSE06-D3(BJ)": 1.1, "ωB97M-V": 1.15}, "log10_rate_constant_per_second": {"r²SCAN+rVV10": [2.6, 5.3, 7.2, 8.5], "rev-vdW-DF2": [4.8, 7.1, 8.7, 9.8], "optB88-vdW": [4.2, 6.6, 8.3, 9.5], "HSE06-D3(BJ)": [3.8, 6.3, 8.0, 9.2], "ωB97M-V": [3.2, 5.8, 7.6, 8.9], "spread": [2.2, 1.8, 1.5, 1.3]}}, "log10_share_of_sites_taken_if_it_did_not_react": {"r²SCAN+rVV10": [0.0, -0.7, -2.5, -3.8], "rev-vdW-DF2": [-0.3, -2.4, -4.0, -5.1], "optB88-vdW": [-0.1, -1.9, -3.6, -4.8], "HSE06-D3(BJ)": [0.0, -1.6, -3.3, -4.5], "ωB97M-V": [0.0, -1.1, -2.9, -4.2], "spread": [0.3, 1.7, 1.5, 1.3]}}, "reactions": [{"equation": "C₂H₅O* + H₂O → EtOH + OH*", "vibrations": "calculated", "over_its_transition_state_from_the_bound_molecule": {"log10_prefactor_per_second_at_250_C": 12.9, "arrhenius_activation_energy_eV_at_250_C": {"r²SCAN+rVV10": 0.84, "rev-vdW-DF2": 0.77, "optB88-vdW": 0.8, "HSE06-D3(BJ)": 0.78, "ωB97M-V": 0.94}, "log10_rate_constant_per_second": {"r²SCAN+rVV10": [2.9, 4.8, 6.1, 7.1], "rev-vdW-DF2": [3.8, 5.5, 6.7, 7.6], "optB88-vdW": [3.4, 5.2, 6.5, 7.4], "HSE06-D3(BJ)": [3.7, 5.4, 6.6, 7.5], "ωB97M-V": [1.8, 3.9, 5.4, 6.4], "spread": [2.0, 1.6, 1.3, 1.2]}}, "log10_reverse_rate_constant_per_second": {"r²SCAN+rVV10": ["at once", "at once", "at once", 13.1], "rev-vdW-DF2": ["at once", "at once", 13.1, 13.1], "optB88-vdW": ["at once", "at once", 13.0, 13.0], "HSE06-D3(BJ)": [12.9, 12.9, 12.8, 12.8], "ωB97M-V": [12.9, 12.9, 12.9, 12.9], "spread": [null, null, null, 0.3]}, "desorption_of_its_by_product": {"log10_prefactor_per_second_at_250_C": 17.9, "arrhenius_activation_energy_eV_at_250_C": {"r²SCAN+rVV10": 0.62, "optB88-vdW": 0.6, "HSE06-D3(BJ)": 0.67, "ωB97M-V": 0.58}, "log10_rate_constant_per_second": {"r²SCAN+rVV10": [10.5, 12.0, 12.9, "at once"], "rev-vdW-DF2": [12.2, "at once", "at once", "at once"], "optB88-vdW": [10.7, 12.1, 13.0, "at once"], "HSE06-D3(BJ)": [9.9, 11.5, 12.5, "at once"], "ωB97M-V": [11.0, 12.3, "at once", "at once"], "spread": [2.3, null, null, null]}}, "log10_chance_that_a_colliding_molecule_reacts_before_it_leaves": {"r²SCAN+rVV10": [-2.4, -1.8, -1.5, -1.6], "rev-vdW-DF2": [-2.1, -1.9, -2.0, -2.2], "optB88-vdW": [-3.3, -2.5, -2.1, -2.2], "HSE06-D3(BJ)": [-3.1, -2.3, -1.9, -1.9], "ωB97M-V": [-3.4, -2.6, -2.4, -2.5], "spread": [1.3, 0.8, 0.9, 0.9]}, "log10_rate_per_site_per_second": {"r²SCAN+rVV10": [0.2, 2.9, 3.2, 3.1], "rev-vdW-DF2": [2.4, 2.9, 2.7, 2.5], "optB88-vdW": [0.8, 2.3, 2.6, 2.5], "HSE06-D3(BJ)": [0.7, 2.4, 2.8, 2.8], "ωB97M-V": [-0.2, 2.1, 2.3, 2.2], "spread": [2.6, 0.8, 0.9, 0.9]}}]}, "notes_on_the_results": {"doubts": ["Every OH bridges two Zr, whereas half of those on the like face of HfO₂ are terminal, so the two differ in their sites as well as their cation."]}, "run_times": ["r²SCAN+rVV10 relaxation, with the learned potential PET-MAD choosing the steps, 5 runs (156 to 165 atoms): 63 to 404 s each on 16 vCPUs (AMD EPYC, Intel Xeon).", "r²SCAN+rVV10 single point, with a search for lower electronic states, 8 runs (156 to 165 atoms): 111 to 351 s each on 16 vCPUs (AMD EPYC, Intel Xeon).", "r²SCAN+rVV10 relaxation of a molecule in the DFT code, with the learned potential PET-MAD choosing the steps, 2 runs (3 to 9 atoms): 14 to 43 s each on 8 vCPUs (AMD EPYC, Intel Xeon).", "r²SCAN+rVV10 single point of a molecule in the DFT code, with a search for lower electronic states, 2 runs (3 to 9 atoms): 15 to 59 s each on 8 vCPUs (AMD EPYC, Intel Xeon).", "search for the step's paths with the learned potential PET-MAD and D3(BJ) (165 atoms): 5,645 s on 32 vCPUs (AMD EPYC).", "r²SCAN+rVV10 search for saddles and their ends in the DFT code, with the learned potential PET-MAD choosing the steps (165 atoms): 4,094 s on 16 vCPUs (Intel Xeon).", "anneals by molecular dynamics, and relaxations with a learned potential, and not DFT (156 atoms): 78 s on one shared H100.", "rev-vdW-DF2 single point of a molecule in the DFT code, with a search for lower electronic states, 2 runs (3 to 9 atoms): 9 to 35 s each on 8 vCPUs (AMD EPYC, Intel Xeon).", "optB88-vdW single point of a molecule in the DFT code, with a search for lower electronic states, 2 runs (3 to 9 atoms): 16 to 40 s each on 8 vCPUs (AMD EPYC, Intel Xeon).", "HSE06-D3(BJ) single point of a molecule in the DFT code, with a search for lower electronic states, 2 runs (3 to 9 atoms): 10 to 46 s each on 8 vCPUs (AMD EPYC, Intel Xeon).", "ωB97M-V single point of a molecule in the DFT code, with a search for lower electronic states, 2 runs (3 to 9 atoms): 44 to 115 s each on 8 vCPUs (AMD EPYC, Intel Xeon).", "rev-vdW-DF2 single point, with a search for lower electronic states (162 atoms): 61 s on 16 vCPUs (AMD EPYC).", "optB88-vdW single point, with a search for lower electronic states (162 atoms): 282 s on 16 vCPUs (Intel Xeon).", "HSE06-D3(BJ) single point, with a search for lower electronic states (162 atoms): 1,116 s on 16 vCPUs (Intel Xeon).", "ωB97M-V single point, with a search for lower electronic states (162 atoms): 4,827 s on 16 vCPUs (Intel Xeon).", "rev-vdW-DF2 single points on 4 structures in the DFT code, with a search for lower electronic states (165 atoms): 509 s on 16 vCPUs (Intel Xeon).", "optB88-vdW single points on 4 structures in the DFT code, with a search for lower electronic states (165 atoms): 356 s on 16 vCPUs (AMD EPYC).", "HSE06-D3(BJ) single points on 4 structures in the DFT code, with a search for lower electronic states (165 atoms): 3,553 s on 16 vCPUs (Intel Xeon).", "ωB97M-V single points on 4 structures in the DFT code, with a search for lower electronic states (165 atoms): 7,121 s on 16 vCPUs (AMD EPYC).", "r²SCAN+rVV10 force constants by finite differences in the DFT code, 7 runs (156 to 165 atoms): 99 to 3,049 s each on 16 vCPUs (AMD EPYC, Intel Xeon).", "r²SCAN+rVV10 force constants by finite differences in the DFT code, 2 runs (3 to 9 atoms): 57 to 346 s each on 8 vCPUs (AMD EPYC, Intel Xeon)."]}